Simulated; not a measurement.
{"formula": "La2MnPt7P3", "space_group": "I-4m2", "property": "orbital make-up of the electronic states", "method": {"name": "r²SCAN, with Löwdin's projections of the states", "program": "our DFT code", "known_error": "In our tests on 61 crystals, our DFT code and VASP agreed within 0.05 eV on a centre and 1 point on a share nine times in ten, but another choice of orbitals often changes a share by 10 to 60% of itself, and typically moves a centre by 0.1 eV, or by 0.3 for an early metal's d and 0.7 for a metal's p."}, "notes": ["Our DFT code projects the states on free atoms' orbitals, made orthogonal by Löwdin's method, and our own script averages over energy, so counts and shares are approximate.", "A shell's centre is the mean energy of the middle 80% of its filled states, over all its element's atoms, and its marks are the means around their 10% and 90% points. Its count includes its share of the bonds, so a formally empty shell has one too.", "Energies are from the Fermi level, and states are counted down to −12 eV, or −17 for La 5d and P 3p. A shell may have gaps between its marks, so its centre is a mean and needn't be a level. Weight in a distant band can pull a mark far out, and the centre too.", "Densities of states are of both spins, and are converged to about 5%, except beside narrow peaks and in dips. Those at the Fermi level are averaged over about 0.1 eV, so beside a steep edge they take in its tail.", "The rest of the states lies in shells that aren't named, such as most elements' outer s, or in no orbital, as between the atoms. Most metals' empty p shells aren't projected on, so their neighbours' counts and shares take in part of that weight.", "The d shell of La is wide enough to take in part of the neighbours' states, so its weight in the filled states and at the Fermi level can be too high.", "The f shell of La is empty in the free atom, so its count is mixed in from other states, and its weight in the filled states and at the Fermi level depends much on the projection.", "These states are calculated without spin–orbit coupling, which would split Pt 5d.", "The remaining notes are on the crystal's structure and ground state.", "r²SCAN can give a metal moments that are too large, or that the real one lacks, and can choose the wrong order."], "caution": "The crystal's structure or ground state is in some doubt; see the notes after the results.", "values": {"filled_shells": {"La 5d": {"electrons_per_atom": 2.1, "centre_eV": -3.67, "lower_mark_eV": null, "upper_mark_eV": -0.8}, "La 4f": {"electrons_per_atom": 0.2, "centre_eV": -2.55, "lower_mark_eV": -5.6, "upper_mark_eV": -0.5}, "Mn 3d": {"electrons_per_atom": 5.4, "centre_eV": -3.18, "lower_mark_eV": -5.1, "upper_mark_eV": -1.5}, "Pt 5d": {"electrons_per_atom": 8.9, "centre_eV": -3.79, "lower_mark_eV": -6.1, "upper_mark_eV": -1.6}, "P 3p": {"electrons_per_atom": 3.6, "centre_eV": -4.99, "lower_mark_eV": -7.4, "upper_mark_eV": -1.1}}, "states_at_the_fermi_level_per_eV_per_atom": 0.4, "mean_states_per_eV_per_atom_in_ranges_from_the_fermi_level": {"−1.5 to 0 eV": 0.5, "−0.3 to 0 eV": 0.42, "0 to 0.3 eV": 0.34, "0 to 1.5 eV": 0.38}, "shares_at_the_fermi_level_percent": {"Pt 5d": 51, "P 3p": 16, "La 5d": 15, "La 4f": 2, "Mn 3d": 1, "the rest": 15}, "states_at_the_fermi_level_per_eV_per_atom_of_its_element": {"La 5d": 0.37, "La 4f": 0.044, "Mn 3d": 0.069, "Pt 5d": 0.38, "P 3p": 0.28}}, "structure": {"cell": {"a": 4.132, "c": 26.9}, "sites": [["La", "4e", 0, 0, 0.1643], ["Mn", "2a", 0, 0, 0], ["Pt", "2b", 0, 0, 0.5], ["Pt", "4e", 0, 0, 0.2928], ["Pt", "4f", 0, 0.5, 0.0709], ["Pt", "4f", 0, 0.5, 0.5721], ["P", "2c", 0, 0.5, 0.25], ["P", "4e", 0, 0, 0.3825]], "relaxed_in": "r²SCAN", "starting_structure": "a calculated one, made by putting other elements into a structure from the Materials Project or the Crystallography Open Database and relaxing it with the learned potential PET-OMat"}, "ground_state": {"method": "r²SCAN", "program": "our DFT code", "energy_above_hull_meV_per_atom": 0, "magnetic_order": "antiferromagnetic", "kind_of_order_is_decided_in_this_method": false}, "notes_on_the_results": {"notes": ["Part of La 5d lies far down, among the s bands, which pull its lower mark down to −9.0 eV, so that isn't given as a value.", "Within 1.5 eV of the Fermi level the density of states, per eV and atom and averaged over about 0.1 eV, is highest (0.72) at −1.30 eV. Within 1.5 eV of the Fermi level it is lowest (0.26) at −0.55 eV.", "The remaining notes are on the crystal's structure and ground state.", "The magnetic order is undecided, since the lowest states are too close to rank with confidence."]}, "run_times": {"this_property": ["Our DFT code, r²SCAN single point with density of states (26 atoms, 405 k-points, 2,048-point k-mesh for the density of states, spin-polarised): 62 min on 16 vCPUs (Intel Xeon)."]}}